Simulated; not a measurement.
{"formula": "La2MgSnC", "space_group": "P4/mmm", "property": "optical response and colour of a metal", "method": {"name": "r²SCAN", "program": "dft", "known_error": "In our tests on 21 metals, its reflectance near 633 nm missed the measured one by 4 percentage points in the median, but by 19 to 28 in copper, TiN and AuAl₂, and in an earlier test by 38 in VN."}, "notes": ["The spectrum is that of independent particles, without local fields or spin–orbit coupling. The free electrons' damping isn't calculated, but taken as 0.1 eV. The transitions between bands are smeared by 0.1 eV, and their lifetimes, which would smooth peaks and dips, are left out.", "A reflectance is a flat surface's at normal incidence, and the colour is that of its mirror reflection in daylight. They and ε are means over polarisations. The film is free-standing and has that mean ε, and the sunlight is AM1.5G. The sphere is far smaller than the wavelength, and a value for a range is a mean over photon energy. The dip is the lowest clear local minimum from 390 to 750 nm, and its place is only rough.", "r²SCAN misplaces the f levels of La, so the transitions from or to them are unreliable.", "The lowest plasmon is taken as the first energy at which ε₁ rises through zero with an ε₂ under 2, or under 5 if that zero is sharp. The strongest peak of energy loss can lie far higher. Over 8 eV ε₁ often grazes zero, so the plasmon can be many eV wide, and another zero could have counted. Its energy hasn't been tested against measurement."], "values": {"unscreened_plasma_energy_of_free_electrons_eV": 1.7, "polarisation_of_plasmon_and_onset": "none, as they are those of the mean ε", "lowest_plasmon_eV": 12.38, "interband_onset_eV": null, "reflectance_percent": {"450 nm": 47, "550 nm": 42, "633 nm": 44, "650 nm": 45}, "permittivity_at_633_nm": {"ε1": 4.7, "ε2": 15}, "dip_in_reflectance": {"wavelength_nm": 570, "reflectance_percent": 42}, "interband_ε2": {"0.5 eV": 28, "0.75 eV": 22, "1 eV": 16, "1.25 eV": 17, "1.5 eV": 17, "2 eV": 14, "3 eV": 14, "5 eV": 8.3}, "colour_CIELAB": {"L*": 71, "a*": 1, "b*": -5, "C*": 5}, "sunlight_absorbed_by_an_opaque_piece_percent": 54, "daylight_through_a_10_nm_film_percent": 30, "width_of_hyperbolic_range_eV": 0.0, "absorption_of_a_small_sphere_in_water_um2_per_um3": {"400 to 700 nm": 14, "700 to 1350 nm": 5.1}, "mean_interband_ε2_from_800_to_2500_nm": 19}, "structure": {"cell": {"a": 5.3, "c": 4.475}, "sites": [["La", "2e", 0, 0.5, 0.5], ["Mg", "1a", 0, 0, 0], ["Sn", "1c", 0.5, 0.5, 0], ["C", "1b", 0, 0, 0.5]], "relaxed_in": "r²SCAN", "starting_structure": "a calculated one from the Alexandria database"}, "ground_state": {"method": "r²SCAN", "program": "dft", "energy_above_hull_meV_per_atom": 58, "magnetic_order": "none"}, "notes_on_the_results": {"notes": ["The mean ε₁ first rises through zero at 0.25 eV, but with an ε₂ of 42 that is too damped to count as a plasmon. The lowest zero that is sharp, or has little loss, is the plasmon at 12.38 eV.", "Up to 8 eV, the mean ε₂ of the transitions between bands has local peaks of 16 at 2.6 eV and 3.8 at 7.2 eV. It is already over 1 at 0.3 eV, the lowest energy that is looked at, so no onset is given. A clear window, in which it stays under 1 just above the plasmon, is looked for only where the plasmon lies under 5 eV.", "At 633 nm, by axis, ε is 4.3 + 17i across c and 5.5 + 9.6i along c. Depending on the polarisation, it reflects 48% across c and 35% along c, a contrast of 12 points by the unrounded values.", "The absorption of a small sphere of it in water has no strong, clear peak between 0.5 and 5 eV, but rises to 63 μm² per μm³ by 5 eV. The sphere's plasmon needs ε₁ near −3.5 and a small ε₂.", "From 2.89 eV to 3.34 eV, ε₁ is negative for one polarisation and positive for another, and that is the widest of several such stretches. But to count as hyperbolic it has to be larger in size than ε₂ in both, and no such range is 0.05 eV wide. Within that stretch it comes nearest at 3.17 eV, where ε is −1.3 + 12i across c and 1.4 + 14i along c."]}, "run_times": {"this_property": ["r²SCAN single point with independent-particle optics (5 atoms, 448 k-points, 112-point k-mesh for the optics, 86 bands, k·p interpolation between the k-points): 35 s on 4 vCPUs (AMD EPYC)."]}}